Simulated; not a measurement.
{"fragment": "SiCl2", "formula": "SiCl2", "face": "C49-TiSi₂(021)", "about": "Part of a network of reactions for the thermal atomic layer deposition of TiSi2 on itself. The slab was cut from the crystal at rev-vdW-DF2's lattice (a = 3.537, b = 13.585, c = 3.572 Å), and is 8.6 Å thick, with its lowest 56% of atoms held and Si outermost. In rev-vdW-DF2 it had the lowest surface energy, by only 0.1%, of 34 endings of 9 low-index faces that aren't polar, each in its smallest cell, at chemical potentials midway between those of the film's equilibria with its two neighbouring solids. In rev-vdW-DF2's tests of this slab with Cl, CO and an adatom, a finer k-mesh than the energies' moved an energy of adsorption by up to 0.010 eV (0.7%), a wider cell (where the site was the same) by 0.01 eV (0.8%), and more held layers by 0.04 eV (3.3%), where the percentages are of those energies' mean size. By rev-vdW-DF2's static energies this ending would take up more Si even at the film's Si-poor limit, so a lone fragment here binds to a face that would probably be partly covered. The solid TiSi2 of a cycle's reactions is the usual form, against which this one's static energy is -0.015 eV an atom in rev-vdW-DF2. The film is taken to be this form of the crystal, though it may grow in another, or be amorphous.", "method": "Plane-wave PAW DFT. rev-vdW-DF2 made the structures and vibrations, from starts that learned potentials proposed, and r²SCAN+rVV10, optB88-vdW and RPBE are single points on those structures. optB88-vdW is close kin to rev-vdW-DF2, so their agreement shows little, and RPBE has no dispersion, so it binds large fragments too weakly. A star marks what is adsorbed. Each fragment is alone in its cell on a clean face, where a film that grows is crowded and rough. Energies are electronic, with no zero-point energy unless they say so. The slab is Ti30Si60, with its lowest 50 atoms held, in a cell of 1.36 nm² by 25 Å, with a dipole correction. Its k-mesh is 2×2 shifted for structures and 3×3 for energies, which are extrapolated from a Gaussian smearing of 0.2 eV. Each energy had a search for lower electronic states. rev-vdW-DF2's also tested for a magnet, and the other methods have spin only where it found one. Free molecules and solids were relaxed in rev-vdW-DF2 too, in cells and meshes of their own, and each method has one cutoff for them and the slab. Atoms count as bonded within 1.22 times the sum of their covalent radii plus 0.1 Å, and hollows of different stacking aren't told apart. Wavenumbers are with the slab held still, so by the reduced mass the stretch of a bond to one of its atoms is too low, by up to about half where that atom is much the lighter.", "search": "The learned potential PET-MAD relaxed 112 starts, which were made by docking it at random sites. It then tried 64 changes to the lowest. Another learned potential relaxed 144 more starts. DFT relaxed 5 of the proposed structures.", "known_errors": ["Against 9 binding energies of H, O and small molecules on Ru, Rh and Ir, derived from measurements, the mean absolute error was 0.33 eV (29% of the mean size) in rev-vdW-DF2, 0.49 (43%) in r²SCAN+rVV10, 0.33 (29%) in optB88-vdW and 0.29 (25%) in RPBE. In rev-vdW-DF2, all of them were too strong. RPBE's error is mostly that of NH₃ and two alkanes, which it binds too weakly or not at all. In rev-vdW-DF2, 7 differences between them of over 0.2 eV (0.61 on average) were 25% off, and 100% had the right sign. So rev-vdW-DF2 missed our pass mark (0.2 eV and 25%, with differences under 50% off and 85% right in sign). Trends between faces are barely tested. No measured case had a halogen, a precursor or a large ligand, or was on Mo or a compound.", "A random 75 early fragments were searched again, about three times as hard and from another seed. In rev-vdW-DF2 that found a state over 0.1 eV lower (3% of a mean formation energy) in 6 of them, by at most 0.8 eV. The larger ones among them had had about 50 to 65 starts on PET-MAD, where later ones have 112."], "first_starts_that_became_something_else_on_PET-MAD": {"SiCl* + Cl*": 29, "2 Cl* + Si*": 3}, "adsorption_energy_eV": {"reaction": "SiCl2(g) → SiCl2*", "rev-vdW-DF2": -2.13, "r²SCAN+rVV10": -2.53, "optB88-vdW": -2.08, "RPBE": -1.49, "range": "1.04 eV, 51% of their mean size (0.45 eV without RPBE)", "signs": "agree"}, "formation_energy_eV": {"reaction": "2 HCl(g) + SiH4(g) → SiCl2* + 3 H2(g)", "rev-vdW-DF2": -2.33, "r²SCAN+rVV10": -2.44, "optB88-vdW": -2.33, "RPBE": -1.57, "range": "0.87 eV, 40% of their mean size (0.11 eV without RPBE)", "signs": "agree"}, "desorption": {"about": "Whole, by detailed balance with an ideal gas, assuming that every collision sticks with no barrier, on 15 sites a nm². It may react sooner. The adsorbate's atoms vibrate harmonically on a rigid slab, with imaginary modes and those under 50 cm⁻¹ raised to that, which understates the entropy of what is loosely bound.", "°C": [200, 300, 400], "rev-vdW-DF2_zero_point_change_on_adsorbing_eV": 0.05, "free_energy_of_adsorption_at_10_Pa_eV": {"rev-vdW-DF2": [-0.82, -0.56, -0.31], "r²SCAN+rVV10": [-1.22, -0.97, -0.71], "optB88-vdW": [-0.77, -0.52, -0.26], "RPBE": [-0.18, 0.08, 0.33]}, "log10_rate_constant_per_s": {"rev-vdW-DF2": [-4.8, -1.1, 1.5], "r²SCAN+rVV10": [-9.1, -4.6, -1.5], "optB88-vdW": [-4.3, -0.7, 1.9], "RPBE": [2.0, 4.5, 6.3], "range": [11.1, 9.1, 7.8], "range_without_RPBE": [4.8, 3.9, 3.4]}}, "in_rev-vdW-DF2": {"bonded": "Si to 2 Si", "bonds_to_the_slab_Å": {"Si2–Si(s)": [2.39, 2.39]}, "own_bonds_Å": {"Cl1–Si2": 2.1, "Si2–Cl3": 2.09}, "bader_charge_e": -0.19, "bader_charges_e": {"Cl1": -0.73, "Si2": 1.28, "Cl3": -0.74}, "work_function_eV": {"clean": 4.95, "with_it": 5.12}, "largest_move_of_a_slab_atom_Å": 0.12, "wavenumbers_cm-1": "49 56 70 108 123 224 283 473 490", "poses_and_their_eV_above_it_on_the_structures_mesh": [["Si to 2 Si", 0.0], ["Si to 2 Si", 0.12], ["Si to 1 Si and 1 Ti", 0.18], ["Si to 1 Si and 1 Ti; Cl to 1 Ti", 0.22], ["Si to 2 Si and 1 Ti", 0.29]], "structure_Å": "Cl1 0.00 0.00 2.60; Si2 1.09 1.25 1.32; Cl3 2.13 2.45 2.67; Si(s) 2.31 0.02 -0.33; Si(s) -0.31 2.29 -0.33"}, "run_times": ["a search for a fragment's poses with the learned potential PET-MAD (93 atoms): 429 s on 16 vCPUs (AMD EPYC).", "relaxations with a learned potential, and not DFT (93 atoms): 6 s on one shared H100.", "rev-vdW-DF2 relaxation of a slab, 6 runs (90 to 93 atoms): 52 to 141 s each on 16 vCPUs (AMD EPYC, Intel Xeon).", "rev-vdW-DF2 single point on a slab, with a search for lower electronic states, 3 runs (90 to 93 atoms): 31 to 336 s each on 16 vCPUs (AMD EPYC, Intel Xeon).", "r²SCAN+rVV10 single point on a slab, with a search for lower electronic states, 2 runs (90 to 93 atoms): 119 to 126 s each on 16 vCPUs (AMD EPYC).", "optB88-vdW single point on a slab, with a search for lower electronic states, 2 runs (90 to 93 atoms): 33 to 78 s each on 16 vCPUs (AMD EPYC, Intel Xeon).", "RPBE single point on a slab, with a search for lower electronic states, 2 runs (90 to 93 atoms): 36 to 44 s each on 16 vCPUs (AMD EPYC).", "rev-vdW-DF2 force constants of an adsorbate by finite differences in the DFT code (93 atoms): 228 s on 16 vCPUs (AMD EPYC)."]}